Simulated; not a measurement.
{"formula": "Ba5V5O14", "space_group": "P-3m1", "property": "surface energy and band edges", "of": {"face": "(1 0 -1 1)", "terminations": ["O, with V at 0.25 Å, V at 0.65 Å, BaO at 1.16 Å, BaO4 at 1.59 Å, BaO at 2.01 Å, V at 2.52 Å, V at 2.90 Å, O at 3.17 Å, Ba at 3.58 Å, 2 O at 3.67 Å, O at 3.79 Å, V at 3.90 Å, O at 4.01 Å, 2 O at 4.13 Å, Ba at 4.23 Å, O at 4.63 Å, V at 4.89 Å, V at 5.28 Å, BaO at 5.80 Å and 2 O at 6.14 Å beneath it as cut", "Ba, with 2 O at 0.10 Å beneath it as cut"]}, "method": {"name": "r²SCAN on a slab", "program": "dft"}, "notes": ["The cut breaks 21.4 Ba–O (2.62 to 3.35 Å) and 6.7 V–O (1.77 to 2.11 Å) bonds per nm², for the two new faces together.", "The slab's two sides differ, so its energy and stress are their means, and any pair of numbers is in the order of the terminations.", "The slab is bare and stoichiometric. A learned potential (PET-OMat) chose its cut and starting positions, from which r²SCAN relaxed it, with its middle held.", "The remaining notes are on the crystal's structure and ground state.", "r²SCAN can choose the wrong magnetic order, or give one to a crystal that really has none."], "caution": "Some of these results are doubtful; see the notes after them.", "values": {"mean_surface_energy_J_per_m2": null, "ionisation_energy_eV": null, "electron_affinity_eV": null}, "structure": {"cell": {"a": 5.78, "c": 12.003}, "sites": [["Ba", "1a", 0, 0, 0], ["Ba", "2d", "1/3", "2/3", 0.237], ["Ba", "2d", "1/3", "2/3", 0.571], ["V", "1b", 0, 0, 0.5], ["V", "2c", 0, 0, 0.2901], ["V", "2d", "1/3", "2/3", 0.8669], ["O", "2d", "1/3", "2/3", 0.0078], ["O", "6i", 0.1527, 0.8473, 0.397], ["O", "6i", 0.1691, 0.8309, 0.8131]], "relaxed_in": "r²SCAN", "starting_structure": "a calculated one from the Materials Project", "slab": {"atoms": 96, "thickness_A": 18.5, "surface_cell": {"a": 5.76, "b": 13.31, "gamma": 102.5}}}, "ground_state": {"method": "r²SCAN", "program": "dft", "energy_above_hull_meV_per_atom": 0, "magnetic_order": "ferrimagnetic"}, "notes_on_the_results": {"notes": ["The slab, or the cell that it's set against, may not have kept the crystal's state of spins and orbitals. So its figures are unreliable, and none is given as a value.", "In r²SCAN+U (U = 1 eV on V) the crystal has a gap of 0.37 eV. Here it's relaxed and cut without the U, which our slabs keep only for closed shells, or for magnets with a clear gap. The slab's d or f electrons may still have settled in other orbitals than the crystal's, which isn't checked directly.", "The remaining notes are on the crystal's structure and ground state.", "Learned potentials relaxed some other structures of this formula and put them higher, and DFT didn't calculate them, so one may still be lower.", "A distortion to a lower symmetry strains the crystal by up to 0.3% and shifts atoms by up to 0.03 Å, which is averaged out in the structure that is given.", "Without a U, the gap in r²SCAN of a compound with moments on an open d shell can be several times too narrow."], "on_the_method": {"known_error": "None applies, since it gives no value."}}, "run_times": {"this_property": ["The learned potential PET-OMat, first guess at the structure, which DFT may not use (48 atoms): 16 s on 4 vCPUs (AMD EPYC).", "The learned potential PET-OMat, screening and relaxations of candidate slabs, 6 runs: from 9 s (at most 96 atoms) to 9.0 min (at most 200 atoms, 5 faces) on 16 vCPUs, summing to 25 min.", "r²SCAN single point, 27 runs (spin-polarised): from 23 min (48 atoms, 360 k-points) to 17 h (240 atoms, 25 k-points, cell with vacuum) on 32 vCPUs, summing to 80 h.", "r²SCAN single point, 10 runs (spin-polarised): from 3.7 min (48 atoms, 60 k-points) to 87 min (144 atoms, 4 k-points, cell with vacuum) on 16 vCPUs, summing to 3.5 h.", "r²SCAN relaxation in a fixed cell, 6 runs (spin-polarised, cell with vacuum): from 75 min (96 atoms, 8 k-points, 12 steps) to 5.0 h (96 atoms, 21 k-points, 9 steps) on 16 vCPUs, summing to 18 h.", "r²SCAN relaxation in a fixed cell, 9 runs (spin-polarised, cell with vacuum): from 5.0 h (240 atoms, 4 k-points, 6 steps) to 15 h (144 atoms, 4 k-points, 13 steps) on 32 vCPUs, summing to 80 h.", "r²SCAN single point with band energies, 3 runs (spin-polarised, cell with vacuum): from 3.9 h (240 atoms, 9 k-points, bands at 14 k-points) to 6.6 h (240 atoms, 25 k-points, bands at 14 k-points) on 32 vCPUs, summing to 17 h.", "r²SCAN single point with band energies (24 atoms, 24 k-points, bands at 1 k-point, spin-polarised): 1.8 min on 4 vCPUs (Intel Xeon).", "r²SCAN single point with band energies (24 atoms, 50 k-points, bands at 1 k-point, spin-polarised): 63 s on 16 vCPUs (Intel Xeon).", "HSE06 single point with band energies, 2 runs (24 atoms, 24 k-points, bands at 3 k-points, spin-polarised): 4.2 to 30 min each on 16 vCPUs.", "PBEsol+U single point, 2 runs (24 atoms, 9 k-points, spin-polarised): 29 s to 4.6 min each on 4 vCPUs (Intel Xeon).", "PBEsol+U search for the lowest filling of the orbitals (24 atoms, 9 k-points, spin-polarised, light settings): 6.4 min on 4 vCPUs (Intel Xeon).", "HSE06 single point, with its SCF unconverged, 5 runs (spin-polarised, cell with vacuum): from 45 min to 92 min (both of those: 144 atoms, 4 k-points) on 32 vCPUs, summing to 5.5 h.", "HSE06 single point (96 atoms, 8 k-points, spin-polarised, cell with vacuum): 16 h on 32 vCPUs (AMD EPYC).", "r²SCAN single point, with its SCF unconverged, 4 runs (spin-polarised, cell with vacuum): from 58 min (144 atoms, 15 k-points) to 5.6 h (240 atoms, 9 k-points) on 32 vCPUs (AMD EPYC), summing to 8.9 h.", "r²SCAN single point, with its SCF unconverged (96 atoms, 15 k-points, spin-polarised, cell with vacuum): 50 min on 16 vCPUs (Intel Xeon).", "r²SCAN single point, out of memory, 4 runs (spin-polarised, cell with vacuum): from 3 s (96 atoms, 60 k-points) to 6 s (144 atoms, 15 k-points) on 32 vCPUs (Intel Xeon), summing to 16 s.", "r²SCAN relaxation in a fixed cell, with its SCF unconverged, 3 runs (spin-polarised, cell with vacuum): from 33 min (96 atoms, 8 k-points) to 82 min (144 atoms, 4 k-points) on 16 vCPUs (AMD EPYC), summing to 2.7 h.", "r²SCAN relaxation in a fixed cell, with its SCF unconverged (144 atoms, 12 k-points, spin-polarised, cell with vacuum, 3 steps): 4.6 h on 32 vCPUs (AMD EPYC).", "HSE06 single point, out of memory, 4 runs (spin-polarised, cell with vacuum): from 53 s (96 atoms, 8 k-points) to 3.3 min (144 atoms, 4 k-points) on 16 vCPUs, summing to 6.7 min.", "r²SCAN relaxation in a fixed cell, out of memory (144 atoms, 12 k-points, spin-polarised, cell with vacuum): 16 s on 32 vCPUs (Intel Xeon).", "Together these used 7206 vCPU-hours.", "These runs were for 7 cuts of its faces together."]}}